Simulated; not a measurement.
{"series": "Y adatoms on faces of Mo", "what_changes": "the face", "about": "These values are gathered from the members' own records, and the series may have further members that aren't given here. A pair of members is compared in the methods that have both. The methods disagree on it if two put it in opposite orders, each by more than any stated margin, and it's otherwise too close to tell if one is within that margin. Signs are counted likewise. A percentage is null where the mean size is within the margin. Agreement between methods doesn't show that they're right.", "quantities": [{"quantity": "barrier for hopping, in the easiest direction, in eV", "methods_and_checks": ["Plane-wave PAW in the DFT code. Sites and paths were searched on a learned potential that was corrected to each member's first method, and were converged in every semilocal one, while any hybrid's values are single points. A barrier for hopping is the highest saddle on the lowest route that was found from the adatom's lowest site to a copy of it, less that site's energy. On flat faces, mostly of metals, r²SCAN+rVV10's barriers have a median error of 26% against 87 measurements, which misses our mark of 20%."], "members": [{"member": "Mo(100)", "note": "Its own record lists a doubt.", "PBEsol": 0.682, "r²SCAN+rVV10": 0.702, "RPBE": 0.67}, {"member": "Mo(110)", "r²SCAN+rVV10": 0.188, "PBEsol": 0.195, "RPBE": 0.187}, {"member": "Mo(211)", "note": "Its own record lists a doubt.", "r²SCAN+rVV10": 0.256, "PBEsol": 0.261, "RPBE": 0.241}], "agreement": {"margin": 0.02, "all methods": {"on_each_member's_sign": {"agree": 3, "disagree": 0}, "on_each_pair's_order": {"agree": 3, "disagree": 0}}, "r²SCAN+rVV10 against PBEsol": {"on_each_member's_sign": {"agree": 3, "disagree": 0}, "on_each_pair's_order": {"agree": 3, "disagree": 0}, "mean_difference": 0.00267, "mean_absolute_difference_as_percent_of_the_mean_size": 2.8, "mean_absolute_difference_in_changes_between_members_as_percent_of_their_mean_size": 5.5}, "RPBE against PBEsol": {"on_each_member's_sign": {"agree": 3, "disagree": 0}, "on_each_pair's_order": {"agree": 3, "disagree": 0}, "mean_difference": -0.0133, "mean_absolute_difference_as_percent_of_the_mean_size": 3.5, "mean_absolute_difference_in_changes_between_members_as_percent_of_their_mean_size": 2.5}}}, {"quantity": "adsorption energy, in eV", "methods_and_checks": ["Plane-wave PAW in the DFT code. Sites and paths were searched on a learned potential that was corrected to each member's first method, and were converged in every semilocal one, while any hybrid's values are single points. An adsorption energy is from the clean slab and the free atom, and is negative where the atom binds. Against 26 measured adsorption energies of metal atoms, nearly all on metals, r²SCAN+rVV10's median error is 26% (0.53 eV; always guessing the measured median gives 15%), and it binds too strongly in 21. That misses our mark of 10%."], "members": [{"member": "Mo(100)", "note": "Its own record lists a doubt.", "PBEsol": -5.768, "r²SCAN+rVV10": -5.295, "RPBE": -4.621}, {"member": "Mo(110)", "r²SCAN+rVV10": -5.169, "PBEsol": -5.4, "RPBE": -4.46}, {"member": "Mo(211)", "note": "Its own record lists a doubt.", "r²SCAN+rVV10": -5.533, "PBEsol": -5.807, "RPBE": -4.774}], "agreement": {"margin": 0.02, "all methods": {"on_each_member's_sign": {"agree": 3, "disagree": 0}, "on_each_pair's_order": {"agree": 3, "disagree": 0}}, "r²SCAN+rVV10 against PBEsol": {"on_each_member's_sign": {"agree": 3, "disagree": 0}, "on_each_pair's_order": {"agree": 3, "disagree": 0}, "mean_difference": 0.326, "mean_absolute_difference_as_percent_of_the_mean_size": 5.8, "mean_absolute_difference_in_changes_between_members_as_percent_of_their_mean_size": 59.5}, "RPBE against PBEsol": {"on_each_member's_sign": {"agree": 3, "disagree": 0}, "on_each_pair's_order": {"agree": 3, "disagree": 0}, "mean_difference": 1.04, "mean_absolute_difference_as_percent_of_the_mean_size": 18.4, "mean_absolute_difference_in_changes_between_members_as_percent_of_their_mean_size": 50.9}}}]}